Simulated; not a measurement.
{"formula": "MnAuSn", "space_group": "F-43m", "property": "vacancy", "of": {"defect": "Sn vacancy", "charge": 0}, "method": {"name": "r²SCAN supercell, relaxed in a fixed cell", "program": "dft", "known_error": "In 25 pure metals the vacancy's energy was 0.3 eV from the measured one on average and up to 1.1 eV off; no alloy or metallic compound was checked, and of magnetic compounds only two oxides, whose O vacancies were 0.3 and 0.9 eV too high."}, "notes": ["It is in a ferromagnetic supercell of 48 atoms that repeats every 11.0 Å.", "In the compound the chemical potential of Sn is at most its element's, and wherever it is lower, the vacancy costs less by as much.", "The values leave out spin–orbit coupling.", "The remaining notes are on the crystal's structure and ground state.", "r²SCAN can give a metal moments that are too large, or that the real one lacks, and can choose the wrong order.", "r²SCAN's large moments on Mn made several metals' volumes over 5% too large in our tests."], "structure": {"cell": {"a": 6.344}, "sites": [["Mn", "4a", 0, 0, 0], ["Au", "4c", 0.25, 0.25, 0.25], ["Sn", "4b", 0.5, 0.5, 0.5]], "relaxed_in": "r²SCAN", "starting_structure": "a calculated one from the Materials Project"}, "values": {"formation_energy_with_its_atom_put_in_its_element_eV": 2.39, "the_same_with_no_atom_moved_eV": 2.45, "element_as": "grey Sn (space group Fd-3m)", "change_of_net_moment_muB": 0.9}, "ground_state": {"method": "r²SCAN", "program": "dft", "energy_above_hull_meV_per_atom": 0, "magnetic_order": "ferromagnetic"}, "notes_on_the_results": {"notes": ["Relaxing moves the nearest atoms: 4 Au by 0.07 Å inwards; 6 Mn by 0.03 Å outwards.", "A learned potential (PET-OMat) gave DFT its first guess. It also pushed the atoms around this vacancy to look for other minima, and the lowest that it reached in that way led DFT to a higher form. Also relaxed: the same site from a pushed guess, 0.09 eV higher (its largest move is Au's 2.50 Å and its shortest new contact is Au–Au at 2.83 Å)."]}, "run_times": {"this_property": ["The learned potential PET-OMat, relaxations of a supercell with a vacancy (47 atoms, 1 defect position): 34 s on 16 vCPUs (AMD EPYC).", "r²SCAN relaxation in a fixed cell, 3 runs (3×3×3 k-mesh, spin-polarised): from 63 s (48 atoms, 3 steps) to 2.1 min (47 atoms, 5 steps) on 16 vCPUs (Intel Xeon), summing to 4.4 min.", "r²SCAN single point, 2 runs (3 atoms, spin-polarised): 8 s (432 k-points) and 21 s (3,456 k-points) on 4 vCPUs (Intel Xeon).", "r²SCAN single point, 3 runs (47 atoms, spin-polarised): from 39 s (3×3×3 k-mesh) to 7.0 min (6×6×6 k-mesh) on 16 vCPUs (Intel Xeon), summing to 13 min.", "Together these used 4.8 vCPU-hours.", "Its runs, timed or not, include those on the perfect crystal, but not any shared ones behind its element's energy."]}}